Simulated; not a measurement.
{"formula": "BaSi2", "space_group": "P6/mmm", "property": "electric field gradients and quadrupole couplings", "method": {"name": "r²SCAN", "program": "dft", "known_error": "In our tests on 74 crystals, 83 quadrupole couplings of various elements lay typically 10% from the measured ones, and within 25% four times in five, though small ones can be far off."}, "notes": ["The gradients are for atoms at rest. Vzz is the tensor's principal value of largest size. A coupling is the size of eQVzz/h, for the isotope's tabulated quadrupole moment Q (Stone, IAEA, INDC(NDS)-0833, 2021).", "The remaining notes are on the crystal's structure and ground state.", "A real form can lie above another if it is made at high pressure or temperature. DFT can also misrank two forms, as r²SCAN puts rutile above anatase, and hcp Co above bcc."], "caution": "Some of these results are doubtful; see the notes after them.", "structure": {"cell": {"a": 4.13, "c": 5.113}, "sites": [["Ba", "1a", 0, 0, 0], ["Si", "2d", "1/3", "2/3", 0.5]], "relaxed_in": "r²SCAN", "starting_structure": "a calculated one from the Materials Project"}, "values": {"sites": {"Ba": {"Vzz_1e21_V_per_m2": -3.86, "asymmetry": 0.0, "Vzz_axis": "along c", "isotope": "137Ba", "quadrupole_coupling_size_MHz": 22.0, "highest_NQR_line_MHz": 11.0}, "Si": {"Vzz_1e21_V_per_m2": -3.4, "asymmetry": 0.0}}}, "ground_state": {"method": "r²SCAN", "program": "dft", "energy_above_hull_meV_per_atom": 63, "magnetic_order": "none"}, "notes_on_the_results": {"notes": ["At Si, a coarser mesh of k-points may change the gradient by up to a quarter, or by 0.04 × 10²¹ V/m² where it is small.", "The remaining notes are on the crystal's structure and ground state.", "The crystal lies 63 meV per atom above another structure of this formula, one from the Materials Project in space group Pnma."]}, "run_times": {"this_property": ["r²SCAN single point with electric field gradients (3 atoms, 16,038 k-points): 8 s on 16 vCPUs (AMD EPYC).", "r²SCAN single point with electric field gradients (3 atoms, 6,400 k-points): 9 s on 4 vCPUs (AMD EPYC).", "Together these used 2.7 vCPU-minutes."]}}